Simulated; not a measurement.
{"material": "amorphous Ta₀.₈Ba₀.₂O₂.₂ on 4H-SiC", "family": "amorphous insulators on GaN and silicon carbide", "design": {"channel": "4H-SiC", "host": "Ta", "guest": "Ba", "share": 0.2, "nitrogen": 0}, "what": "one cell of amorphous Ta₀.₈Ba₀.₂O₂.₂", "formula": "Ba6Ta24O66", "method": "Quenched from the melt with the learned potential PET-MAD, which also gave the vibrations, and relaxed with its cell in r²SCAN (our DFT code). The gap with vibrations is from one snapshot, so its difference from the gap at rest is noisy. A gap is at Γ. It passes over one filled level for every 20 anions, and up to as many empty ones that are spread over fewer than ten atoms. The optical permittivity is from r²SCAN in VASP.", "check_against_measurements": {"summary": "Barriers for holes were compared with 18 photoemission values from three groups, mostly of simple oxides on GaN. A change of insulator within one group's values was 0.63 eV off, against 1.03 eV for predicting no change, but among the metal oxides alone it was hardly better than predicting no change. Barriers for electrons failed the same check (1.6 eV off, no better than no change), and oxynitrides, the interface's own dipole and the other properties are unchecked.", "properties": {"barrier for holes": {"bar": "missed, with an error in a change of 0.63 eV, where 0.5 was allowed and predicting no change gives 1.03", "least_change_taken_as_resolved": "0.65 eV"}}, "failed": {"barrier for electrons": "an error in a change of 1.63 eV, against a bar of 0.50 and 1.60 for predicting no change"}}, "known_limit": "Against 12 measured cases on GaN and SiC, ten of this method's conduction edges were within about 0.8 eV, as often high as low. MgO's was about 3 eV too low, and that of an oxide of Al and Ti 1.5 eV too high. So a change in the barrier for electrons between insulators was no better than predicting none.", "caveats": ["By our own rule, a cell is partly crystallised if its cations' strongest Bragg peak is over half a perfect crystal's. Glassy ones have 0.15 to 0.4 of it, and some lie between.", "The hybrid's gaps of these glasses can miss those of real films by about 2 eV either way. Silica's is 9.9 eV against a measured 8.9 (Afanas'ev and Stesmans, 2000), and MgO's barriers on GaN are 2.3 eV for holes and 0.1 for electrons, against a measured 1.2 and 2.8 (Supardan and colleagues, 2019)."], "quench_ps": 14.1, "partly_crystallised": false, "density_g_cm3": 7.019, "optical_permittivity_zz": 3.781, "gap_ev": {"r2scan": 3.995, "hse06": 5.063, "dielectric_dependent_pbe0": 5.963, "dielectric_dependent_pbe0_with_vibrations": 5.418}, "cations": {"Ba": {"anions_around": 7.667, "median_bond_angstrom": 2.792}, "Ta": {"anions_around": 5.5, "median_bond_angstrom": 1.954}}, "largest_force_left_ev_angstrom": 0.024, "structure_from_learned_potential": {"lattice_angstrom": [[11.449, 0.0, 0.0], [0.0, 11.449, 0.0], [0.0, 0.0, 11.449]], "sites_fractional": [["O", 0.3684, 0.371, 0.1011], ["O", 0.4401, 0.0308, 0.3526], ["Ba", 0.2204, 0.2719, 0.7655], ["Ta", 0.0138, 0.8119, 0.966], ["O", 0.5429, 0.7911, 0.3653], ["O", 0.648, 0.0352, 0.2828], ["O", 0.4312, 0.5847, 0.3779], ["O", 0.1713, 0.7768, 0.0396], ["Ta", 0.9874, 0.1335, 0.3209], ["Ta", 0.5758, 0.9578, 0.4154], ["O", 0.629, 0.391, 0.5399], ["Ta", 0.3335, 0.3251, 0.4523], ["O", 0.0207, 0.2773, 0.6286], ["Ba", 0.7807, 0.3823, 0.7853], ["O", 0.1843, 0.3961, 0.5089], ["O", 0.4364, 0.2229, 0.5413], ["Ta", 0.0251, 0.403, 0.4886], ["O", 0.0285, 0.3645, 0.8662], ["O", 0.5919, 0.4992, 0.739], ["O", 0.7755, 0.2302, 0.5681], ["Ta", 0.2768, 0.0321, 0.3342], ["O", 0.4034, 0.3981, 0.8633], ["O", 0.6202, 0.0618, 0.5385], ["Ta", 0.9749, 0.5882, 0.2165], ["Ta", 0.2015, 0.6999, 0.7567], ["O", 0.2527, 0.1911, 0.4029], ["Ba", 0.6592, 0.0023, 0.8143], ["O", 0.1843, 0.2476, 0.0028], ["O", 0.6865, 0.6082, 0.4197], ["O", 0.9532, 0.2727, 0.4144], ["O", 0.2354, 0.0667, 0.694], ["O", 0.5384, 0.198, 0.1222], ["Ba", 0.2922, 0.9982, 0.977], ["Ta", 0.4076, 0.7327, 0.4693], ["Ta", 0.7317, 0.7448, 0.3371], ["O", 0.7014, 0.7822, 0.1783], ["O", 0.7339, 0.0898, 0.0225], ["Ta", 0.7162, 0.754, 0.0163], ["O", 0.5969, 0.8267, 0.9496], ["O", 0.0153, 0.5004, 0.3552], ["Ta", 0.7211, 0.4483, 0.0942], ["Ta", 0.9343, 0.648, 0.6839], ["Ta", 0.2198, 0.2812, 0.1555], ["Ta", 0.3248, 0.9391, 0.6578], ["O", 0.8646, 0.1029, 0.2259], ["O", 0.4245, 0.1706, 0.9159], ["O", 0.9419, 0.4978, 0.5914], ["O", 0.1425, 0.5822, 0.8736], ["O", 0.9582, 0.0533, 0.4781], ["O", 0.8831, 0.1026, 0.7484], ["O", 0.0667, 0.2389, 0.2142], ["O", 0.4634, 0.3603, 0.3584], ["O", 0.736, 0.8761, 0.4286], ["O", 0.4482, 0.9697, 0.75], ["Ta", 0.2429, 0.7494, 0.1904], ["Ba", 0.058, 0.8291, 0.4579], ["O", 0.9059, 0.5817, 0.8391], ["O", 0.5667, 0.4835, 0.1734], ["Ta", 0.5988, 0.2247, 0.5797], ["O", 0.9012, 0.7836, 0.6146], ["O", 0.2657, 0.3996, 0.2881], ["O", 0.2936, 0.9083, 0.2028], ["O", 0.4594, 0.8878, 0.5328], ["O", 0.3419, 0.6213, 0.1652], ["O", 0.3492, 0.6297, 0.7885], ["O", 0.0371, 0.768, 0.8089], ["O", 0.0988, 0.7028, 0.2517], ["O", 0.2516, 0.9659, 0.4802], ["O", 0.6031, 0.2238, 0.7344], ["O", 0.744, 0.3015, 0.1784], ["O", 0.843, 0.8368, 0.9462], ["O", 0.2853, 0.7542, 0.3646], ["O", 0.1007, 0.6463, 0.6346], ["O", 0.6946, 0.5942, 0.9973], ["O", 0.2904, 0.1418, 0.1857], ["Ta", 0.6883, 0.1447, 0.1642], ["Ta", 0.4191, 0.4863, 0.2466], ["O", 0.2447, 0.8545, 0.792], ["O", 0.0593, 0.4833, 0.1115], ["O", 0.8904, 0.7157, 0.3225], ["Ta", 0.6397, 0.5511, 0.5675], ["O", 0.8157, 0.5373, 0.2033], ["Ta", 0.9145, 0.1571, 0.6024], ["Ta", 0.013, 0.5006, 0.9444], ["O", 0.4965, 0.6332, 0.5884], ["Ba", 0.9551, 0.1718, 0.9972], ["O", 0.0478, 0.9663, 0.9851], ["O", 0.2934, 0.7583, 0.6015], ["O", 0.9566, 0.6789, 0.0642], ["O", 0.6299, 0.3585, 0.969], ["Ta", 0.4774, 0.2952, 0.9952], ["O", 0.1019, 0.0165, 0.2983], ["O", 0.3687, 0.4193, 0.6131], ["O", 0.7654, 0.6021, 0.653], ["Ta", 0.4318, 0.4975, 0.7398], ["O", 0.8576, 0.4215, 0.0007]]}, "structure_after_r2scan": {"lattice_angstrom": [[11.771, -0.018, -0.265], [-0.018, 11.319, -0.092], [-0.265, -0.092, 11.056]], "sites_fractional": [["O", 0.3875, 0.3505, 0.1232], ["O", 0.4324, 0.0256, 0.3134], ["Ba", 0.2236, 0.2763, 0.7578], ["Ta", 0.9976, 0.7917, 0.971], ["O", 0.5363, 0.791, 0.3572], ["O", 0.6431, 0.0148, 0.2529], ["O", 0.4429, 0.585, 0.3895], ["O", 0.1441, 0.7248, 0.0342], ["Ta", 0.9825, 0.1413, 0.3107], ["Ta", 0.5634, 0.9621, 0.3945], ["O", 0.63, 0.4029, 0.5614], ["Ta", 0.3374, 0.3347, 0.459], ["O", 0.0185, 0.2715, 0.6317], ["Ba", 0.7821, 0.3924, 0.8075], ["O", 0.1813, 0.3797, 0.5169], ["O", 0.4324, 0.2386, 0.5621], ["Ta", 0.0257, 0.4041, 0.4992], ["O", 0.0131, 0.3518, 0.8612], ["O", 0.5888, 0.5142, 0.7618], ["O", 0.77, 0.2319, 0.5702], ["Ta", 0.2685, 0.0343, 0.3088], ["O", 0.4018, 0.4073, 0.8676], ["O", 0.6059, 0.0792, 0.5136], ["Ta", 0.9557, 0.5998, 0.2309], ["Ta", 0.2117, 0.7096, 0.7486], ["O", 0.2676, 0.1992, 0.3778], ["Ba", 0.6884, 0.9637, 0.7821], ["O", 0.1773, 0.3617, 0.025], ["O", 0.6885, 0.616, 0.4415], ["O", 0.946, 0.2782, 0.4127], ["O", 0.2509, 0.0763, 0.6678], ["O", 0.5348, 0.1507, 0.0741], ["Ba", 0.3984, 0.9664, 0.9844], ["Ta", 0.4156, 0.7349, 0.4688], ["Ta", 0.728, 0.7471, 0.3473], ["O", 0.6994, 0.7663, 0.1805], ["O", 0.7433, 0.0813, 0.9966], ["Ta", 0.734, 0.7344, 0.0138], ["O", 0.6141, 0.8164, 0.9494], ["O", 0.0119, 0.5071, 0.3677], ["Ta", 0.7179, 0.4275, 0.1048], ["Ta", 0.9489, 0.6541, 0.6976], ["Ta", 0.2185, 0.2967, 0.1734], ["Ta", 0.336, 0.9452, 0.6549], ["O", 0.8603, 0.1101, 0.2089], ["O", 0.3725, 0.18, 0.9055], ["O", 0.9505, 0.4972, 0.6121], ["O", 0.1713, 0.5532, 0.8346], ["O", 0.9514, 0.055, 0.4644], ["O", 0.8902, 0.0847, 0.7371], ["O", 0.0667, 0.2513, 0.2139], ["O", 0.4628, 0.3619, 0.3647], ["O", 0.7202, 0.8858, 0.4357], ["O", 0.4591, 0.9726, 0.7573], ["Ta", 0.2285, 0.7334, 0.1907], ["Ba", 0.0597, 0.8403, 0.4627], ["O", 0.9466, 0.585, 0.8726], ["O", 0.5688, 0.5016, 0.1801], ["Ta", 0.5981, 0.2341, 0.5864], ["O", 0.9009, 0.7795, 0.6157], ["O", 0.2654, 0.4153, 0.2961], ["O", 0.2712, 0.8945, 0.1847], ["O", 0.4588, 0.8999, 0.5255], ["O", 0.3357, 0.6113, 0.1629], ["O", 0.3622, 0.6565, 0.8065], ["O", 0.0561, 0.763, 0.8072], ["O", 0.0903, 0.7083, 0.2641], ["O", 0.2569, 0.9664, 0.457], ["O", 0.6141, 0.2126, 0.7442], ["O", 0.6962, 0.2866, 0.2014], ["O", 0.8381, 0.8028, 0.8987], ["O", 0.2892, 0.7435, 0.3621], ["O", 0.1033, 0.6591, 0.6214], ["O", 0.7118, 0.5734, 0.9921], ["O", 0.2649, 0.1408, 0.1501], ["Ta", 0.6874, 0.1281, 0.142], ["Ta", 0.431, 0.4908, 0.2462], ["O", 0.2514, 0.8693, 0.7898], ["O", 0.0281, 0.5171, 0.1071], ["O", 0.884, 0.7238, 0.3446], ["Ta", 0.6456, 0.5649, 0.5947], ["O", 0.8097, 0.5272, 0.2189], ["Ta", 0.9083, 0.1578, 0.5942], ["Ta", 0.0666, 0.4839, 0.9388], ["O", 0.5114, 0.6599, 0.6056], ["Ba", 0.9547, 0.1542, 0.9795], ["O", 0.0251, 0.9423, 0.0058], ["O", 0.2999, 0.7632, 0.6011], ["O", 0.9084, 0.7218, 0.0996], ["O", 0.6108, 0.3561, 0.9751], ["Ta", 0.4639, 0.2855, 0.9903], ["O", 0.0963, 0.0273, 0.2866], ["O", 0.3684, 0.4524, 0.61], ["O", 0.7764, 0.6037, 0.6867], ["Ta", 0.4327, 0.5186, 0.7528], ["O", 0.8371, 0.3608, 0.0294]]}, "run_times": ["r²SCAN and HSE06 on the channel's crystal in our DFT code (8 atoms): 8 s on 16 vCPUs (Intel Xeon).", "melt, quench and vibrations of the glass with PET-MAD, 6 runs (96 atoms): 2,279 to 2,693 s each on 4 vCPUs (AMD EPYC).", "r²SCAN relaxation of the glass in our DFT code, 6 runs (96 atoms): 522 to 779 s each on 16 vCPUs (AMD EPYC, Intel Xeon).", "levels of the glass in our DFT code, once with HSE06 and twice with dielectric-dependent PBE0, 6 runs (96 atoms): 203 to 395 s each on 16 vCPUs (AMD EPYC).", "melt and quench of the insulator on the channel with PET-MAD, 10 runs (276 atoms): 1,232 to 2,507 s each on 16 vCPUs (AMD EPYC).", "r²SCAN relaxation of the stack in our DFT code, 10 runs (372 atoms): 193 to 545 s each on 16 vCPUs (AMD EPYC, Intel Xeon)."]}